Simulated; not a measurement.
{"formula": "TiRh", "space_group": "P4/mmm", "property": "relaxed structure and ground state", "method": {"name": "r²SCAN+D3", "program": "dft", "in_general": "The crystal is relaxed with density functional theory in a plane-wave PAW code, using r²SCAN+D3, with spin. That is r²SCAN, a meta-GGA functional, with the D3(BJ) correction for dispersion forces. DFT starts from a learned potential's guess (PET-MAD or PET-OMat) where that lies near the starting structure, and from the starting structure too where the guess goes far. A few collinear magnetic orders are tried wherever a moment survives, and the relaxation keeps the starting symmetry unless such an order lowers it. All this is at 0 K, for perfectly ordered crystals, without zero-point energy, spin–orbit coupling or a Hubbard U. D3 adds an attraction between pairs of atoms, whose strength goes by their elements and their numbers of neighbours. It is used with Becke–Johnson damping and without its three-body term. D4 has one, but its pair terms differ too, since they depend on charges and have other fitted numbers. In the binding between layers, chains or molecules, that difference outweighed the triples in about half of 38 crystals that we compared. For some elements the pairs' strength can change abruptly with the number of neighbours, which put steps of up to 75 meV per atom in the energies of their measured crystals as we scaled the cells. Such steps turned up with Cr, Mn, Fe, Co, Ni, Ge, Mo, Tc, Ru, Pd, In, Sn, W, Re, Tl and Pb, though seldom with some of them."}, "values": {"volume_Å3_per_atom": 14.48, "density_g_per_cm3": 8.64, "formation_energy_eV_per_atom": -0.801, "band_gap_eV": 0.0, "magnetic_order": "antiferromagnetic", "net_spin_moment_μB_per_formula_unit": 0.0, "largest_atomic_spin_moment_μB": 0.26}, "structure": {"cell": {"a": 2.929, "c": 3.376}, "sites": [["Ti", "1a", 0, 0, 0], ["Rh", "1d", 0.5, 0.5, 0.5]], "relaxed_in": "r²SCAN+D3", "starting_structure": "a calculated one from the Materials Project", "before_relaxation": {"space_group": "P4/mmm", "cell": {"a": 2.941, "c": 3.411}, "sites": [["Ti", "1a", 0, 0, 0], ["Rh", "1d", 0.5, 0.5, 0.5]]}}, "notes_on_the_results": {"notes": ["Relaxed TiRh: space group P4/mmm, 2 atoms in the primitive cell, 14.48 Å³ per atom, 8.64 g/cm³", "Neighbours: Ti has 8 Rh at 2.67 Å and 6 Ti (4 at 2.93 and 2 at 3.38 Å). Rh has 8 Ti at 2.67 Å and 4 Rh at 2.93 Å [cuboctahedron].", "Formation energy: −0.801 eV per atom, from ω-Ti (space group P6/mmm; r²SCAN+D3 puts this form 22 meV per atom lower than hcp Ti) and fcc Rh (space group Fm-3m).", "Magnetism: undecided, since the lowest states are too close to rank with confidence. The results here are for one of them, which is antiferromagnetic, with no net moment. Spins are parallel out to 2.93 Å, and opposed in all of the Ti–Ti pairs at 3.38 Å and in none at 4.14 Å. The spins form alternating (001) layers, 3.4 Å apart. The moments within atomic spheres, whose radii are about 0.4 of each atom's shortest bond and so grow with it, are Ti ±0.26 μB. DFT often gives a metal weak moments that the real one lacks, so these may not be real.", "This is the lowest state found from eight collinear starts. On the structure relaxed from parallel spins, rougher runs with fewer k-points give the states these energies in meV per Ti, by the share of Ti–Ti pairs that are opposed: this order (all at 3.37 Å), −1.9; no moments, 0. With each relaxed and with the full k-points, this state lies 1.8 meV per Ti below the state without moments.", "Band gap (r²SCAN+D3): none, so it is a metal. The density of states at the Fermi level, averaged over about 0.1 eV, is 1.11 per eV per atom."]}, "run_times": {"this_calculation": ["r²SCAN+D3 single point, 12 runs: from 4 s (2 atoms, 288 k-points, spin-polarised) to 12 s (4 atoms, 1,000 k-points, spin-polarised, light settings) on 4 vCPUs, summing to 85 s.", "r²SCAN+D3 relaxation, 2 runs (2 atoms, 6 steps): 8 s (2,880 k-points) and 16 s (7,220 k-points) on 4 vCPUs (Intel Xeon).", "r²SCAN+D3 relaxation (4 atoms, 3,610 k-points, spin-polarised, 5 steps): 15 s on 16 vCPUs (AMD EPYC).", "r²SCAN+D3 single point with band energies (4 atoms, 3,610 k-points, bands at 325 k-points, spin-polarised): 11 s on 16 vCPUs (AMD EPYC).", "s-dftd3, D3 dispersion energies at several volumes (2 atoms): 1 s on 4 vCPUs (AMD EPYC).", "Together these used 14 vCPU-minutes."]}}